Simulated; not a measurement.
{"formula": "Ag4AuGa", "space_group": "Amm2", "property": "Bader charges", "method": {"name": "r²SCAN, with Bader's analysis of the density", "program": "our DFT code", "known_error": "In our tests on over 100 crystals, our DFT code's and VASP's mean charges of an element differed by 0.01 e in the median, and by about 0.3 e at most, in perchlorates, where our DFT code's match a calculation with all the electrons."}, "notes": ["Sites are numbered by element in the order of the structure's list, and are given only where an element's atoms differ by 0.05 e or more.", "A Bader charge is not an oxidation state: in a salt it's usually smaller, and in an alloy it also counts how the atoms share the space.", "Our own script averages the atoms' charges, and gives any maximum of the density on a bond between two like atoms of a non-metal or metalloid to those atoms.", "Electrons between the atoms, as in an electride, count as an atom's unless the density has a maximum there.", "The values leave out spin–orbit coupling."], "values": {"mean_charges_e": {"Ag": 0.02, "Au": -0.3, "Ga": 0.21}, "charges_of_unlike_sites_e": {"Ag1": -0.02, "Ag2": 0.02, "Ag3": 0.07, "Ag4": 0.01}, "mean_basin_volumes_Å3": {"Ag": 16.9, "Au": 19.5, "Ga": 15.7}}, "structure": {"cell": {"a": 4.717, "b": 2.917, "c": 14.918}, "sites": [["Ag", "2a", 0, 0, 0], ["Ag", "2a", 0, 0, 0.3365], ["Ag", "2b", 0.5, 0, 0.1107], ["Ag", "2b", 0.5, 0, 0.7831], ["Au", "2a", 0, 0, 0.6695], ["Ga", "2b", 0.5, 0, 0.4456]], "relaxed_in": "r²SCAN", "starting_structure": "a calculated one from the Alexandria database"}, "ground_state": {"method": "r²SCAN", "program": "our DFT code", "energy_above_hull_meV_per_atom": 55, "magnetic_order": "none"}, "run_times": {"this_property": ["Our DFT code, r²SCAN single point with Bader charges (6 atoms, 972 k-points): 52 s on 4 vCPUs (Intel Xeon)."]}}